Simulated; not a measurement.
{"formula": "TaMn2Pt", "space_group": "P4/mmm", "property": "Bader charges", "method": {"name": "r²SCAN, with Bader's analysis of the density", "program": "our DFT code", "known_error": "In our tests on over 100 crystals, our DFT code's and VASP's mean charges of an element differed by 0.01 e in the median, and by about 0.3 e at most, in perchlorates, where our DFT code's match a calculation with all the electrons."}, "notes": ["A Bader charge is not an oxidation state: in a salt it's usually smaller, and in an alloy it also counts how the atoms share the space.", "Our own script averages the atoms' charges, and gives any maximum of the density on a bond between two like atoms of a non-metal or metalloid to those atoms.", "Electrons between the atoms, as in an electride, count as an atom's unless the density has a maximum there.", "The values leave out spin–orbit coupling.", "The remaining notes are on the crystal's structure and ground state.", "The magnetic orders were compared without spin–orbit coupling, which is strong on Ta, and can change which is lowest.", "r²SCAN can give a metal moments that are too large, or that the real one lacks, and can choose the wrong order.", "r²SCAN's large moments on Mn made several metals' volumes over 5% too large in our tests."], "values": {"mean_charges_e": {"Ta": 0.87, "Mn": 0.36, "Pt": -1.58}, "mean_basin_volumes_Å3": {"Ta": 14.8, "Mn": 11.6, "Pt": 20.7}}, "structure": {"cell": {"a": 4.058, "c": 3.565}, "sites": [["Ta", "1a", 0, 0, 0], ["Mn", "2e", 0, 0.5, 0.5], ["Pt", "1c", 0.5, 0.5, 0]], "relaxed_in": "r²SCAN", "starting_structure": "a calculated one from the Alexandria database"}, "ground_state": {"method": "r²SCAN", "program": "our DFT code", "energy_above_hull_meV_per_atom": 98, "magnetic_order": "ferrimagnetic"}, "run_times": {"this_property": ["Our DFT code, r²SCAN single point with Bader charges (4 atoms, 3,328 k-points, spin-polarised): 2.4 min on 4 vCPUs (Intel Xeon)."]}}